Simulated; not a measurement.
{"property": "XPS core-level shifts at a defect", "host": "silicon", "formula": "Si", "space_group": "Fd-3m", "defect": "Te on a site of Si next to an interstitial Cl", "symbol": "Te_Si–Cl_i(+1)", "charge": 1, "series": ["Core-level shifts of Cl in silicon", "Core-level shifts of Te in silicon", "Core-level shifts of the host's atoms around a guest on a site of Si next to an interstitial Cl in silicon"], "method": "Every value is calculated by DFT, and not measured, in the plane-wave PAW program VASP 6.6.1. The cell has 216 sites, on a lattice from r²SCAN in our DFT code, with one mean-value k-point, a cutoff of 320 eV and the PAW files Cl_GW, Si_GW and Te_GW. The start is the lowest state of this charge in an earlier search of many sites, shapes and spins, in r²SCAN and HSE06. Its relaxation is in the meta-GGA r²SCAN, as a closed shell. That state's bonds, charges and core levels are used to choose at most three atoms, within 5.5 Å of the defect. On that structure, r²SCAN, the screened hybrid HSE06 and the GGA PBEsol give each one's binding energy as the difference of two total energies (ΔSCF), without and with a whole core hole. Its electron leaves the cell, the valence electrons relax, and the atoms and the other core electrons are held. The hole has no spin, and there is no spin–orbit coupling. Such an energy holds a constant of the PAW file, so only its shift is given, from a reference in the same supercell. Our own code aligns each cell with the perfect one by its far atoms' core levels, and takes out the potential of a charged defect's images, as Kumagai and Oba's point charges (Phys. Rev. B 89, 195205) in the crystal's calculated static permittivity. The warm-ups start from neutral atoms' density, which in a charged cell draws a harmless warning from VASP's mixer (BRMIX).", "definitions": "A positive shift is to a higher binding energy. It's that between two peaks of one sample, with one Fermi level, in the limit of few defects. A defect that moves the Fermi level also moves all the peaks together, which isn't counted. A charged defect's own potential is counted, with no screening by free carriers or by a nearby defect of the other sign. The initial-state part is from the Kohn–Sham core level in the ground state, and the screening part is the rest, which is negative where the electrons screen the hole better than at the reference. The final state is the one that an SCF with a closed shell reached, and there are no satellites, widths or intensities. Few atoms lie beside a dilute defect, so a shift doesn't show that its peak could be seen. A small v is a vacancy.", "lab_check": "This method missed its lab check, whose mark was a mean miss of 25%. On 36 shifts of a host's atom with one or two known bonds changed, r²SCAN's mean miss was 0.63 eV, or 56% of the measured shifts' mean size (59% in HSE06 and 52% in PBEsol). Of the 34 that were measured at 0.3 eV or more, it gave 33 the right sign and 1 almost no shift, but it gave the smaller shift of Si–H in silicon the wrong sign. All are lines of O, C, Si, Ge or As, so no metal's line was checked, and none was measured at a lone defect in a bulk crystal. They are of the same bond at a surface, at an interface or in a film, where its strain, screening and charge differ. Our shift was too large in 13 of the 14 where our defect was charged (mostly O–H), and too small in 15 of the 22 where it was neutral. On 6 shifts between two forms of a guest, mostly in heavily doped or implanted samples, r²SCAN's mean miss was 2.55 eV (89%), with every sign right. Most of that miss is from two shifts in SiO₂ between forms of opposite charge, which it made about 2.5 times too large.", "known_error": "In our tests in r²SCAN, a cell about twice as large moved 35 shifts at 16 charged defects by a mean 0.02 eV (1.5% of their mean size) and at most 0.08, and 12 shifts at 6 neutral ones by a mean 0.04 eV (6%) and at most 0.15, at a deep defect in silicon. A cutoff of 600 eV with harder PAW files for the light elements moved 20 shifts by a mean 0.01 eV (0.7%). Like atoms' core levels in the perfect cells differ by up to 0.04 eV, and mostly by under 0.01, so a shift of under 0.1 eV means little. Searching 61 defects again, with three times the random moves, found a lower state at 7 of their 183 stable charges (4%).", "notes": ["With one k-point, atoms that should be alike beside a deep defect in silicon can differ in their places and shifts, and the most shifted of them is the one given. ", "In our tests on a few gas molecules, the frozen core of this PAW file for Si made Si 2p shifts about 10% larger than all-electron ΔSCF's in PySCF with bonds to F or Cl, and about 20% with bonds to O."], "lines": [{"line": "Cl 2p", "atom": "Cl1", "which": "the defect's own Cl", "neighbours_in_r²SCAN": "1 Si at 2.07 Å and 1 Te at 2.73 Å", "against": "the line of Cl_i(+1) in the same crystal", "shift_eV": {"r²SCAN": -1.18, "HSE06": -1.22, "PBEsol": -1.08}, "agreement_between_methods": "The three methods agree on the sign. They span 0.14 eV, or 12% of their mean size.", "parts_in_r²SCAN_eV": {"initial_state": -1.24, "screening": 0.06}, "alignment_and_images_included_in_r²SCAN_eV": 0.03, "reference_sites_in_r²SCAN": [{"neighbours": "2 Si at 2.14 Å"}]}, {"line": "Te 3d", "atom": "Te2", "which": "the defect's own Te", "neighbours_in_r²SCAN": "6 Si at 2.54 to 3.04 Å and 1 Cl at 2.73 Å", "against": "the line of Te_Si(+2) in the same crystal", "shift_eV": {"r²SCAN": -1.35, "HSE06": -1.39, "PBEsol": -1.2}, "agreement_between_methods": "The three methods agree on the sign. They span 0.19 eV, or 14% of their mean size.", "parts_in_r²SCAN_eV": {"initial_state": -1.24, "screening": -0.11}, "alignment_and_images_included_in_r²SCAN_eV": -0.17, "reference_sites_in_r²SCAN": [{"neighbours": "4 Si at 2.62 Å"}]}, {"line": "Si 2p", "atom": "Si4", "which": "the Si whose bonds the defect changes most, or one of several such, which is on or near a site of its own, 2.5 Å from the nearest part of the defect", "neighbours_in_r²SCAN": "3 Si at 2.33 to 2.37 Å and 1 Te at 2.54 Å", "against": "the line of Si in the perfect crystal", "shift_eV": {"r²SCAN": 0.58, "HSE06": 0.62, "PBEsol": 0.53}, "agreement_between_methods": "The three methods agree on the sign. They span 0.09 eV, or 16% of their mean size.", "parts_in_r²SCAN_eV": {"initial_state": 0.72, "screening": -0.14}, "alignment_and_images_included_in_r²SCAN_eV": 0.29, "reference_sites_in_r²SCAN": [{"neighbours": "4 Si at 2.36 Å"}]}], "structure_in_r²SCAN": {"shape": "One Cl lies between the sites, with 1 Si at 2.07 Å and 1 Te at 2.73 Å. One Te lies between the sites, with 6 Si at 2.54 to 3.04 Å and 1 Cl at 2.73 Å. A 4-fold site of Si is empty, 1.35 Å from the Cl and 1.47 Å from the Te. Those two atoms are 2.73 Å apart.", "largest_force_eV_per_Å": 0.02, "triplet_above_the_closed_shell_at_this_structure_and_k_point_eV": 1.02, "nearest_and_most_shifted_atoms": {"columns": "atom, x, y and z (Å from the defect's middle), and initial-state shift (eV; Cl 2p, Si 2p and Te 3d) from its own site in the perfect crystal, or for one of the defect's own atoms from its reference", "rows": ["Cl1 -0.968 -0.878 -0.330 -1.24", "Te2 0.921 0.873 0.562 -1.24", "Si3 -1.767 -1.808 -2.001 +0.68", "Si4 1.634 1.593 -1.766 +0.72", "Si5 1.652 -1.470 1.370 +0.70", "Si6 -1.425 1.619 1.383 +0.70", "Si7 -2.913 -2.958 -0.315 +0.23", "Si8 2.921 2.877 -0.241 +0.36", "Si9 2.941 0.022 2.650 +0.30", "Si10 0.070 2.904 2.658 +0.29", "Si11 4.188 1.397 1.146 +0.33", "Si12 1.441 4.145 1.146 +0.33", "Si13 -2.787 -0.021 -3.078 +0.22", "Si14 -2.691 -0.026 2.489 +0.40", "Si15 1.439 1.395 3.901 +0.33", "Si16 -4.046 -1.396 1.080 +0.33", "Si17 0.010 -2.729 2.483 +0.41", "Si18 0.016 2.752 -2.983 +0.40", "Si19 2.797 -0.023 -2.982 +0.40"]}, "references": {"Cl_i(+1)": "One Cl lies between the sites, with 2 Si at 2.14 Å. Of the host's other atoms, these have drawn apart: Si–Si from 2.36 to 3.95 Å.", "Te_Si(+2)": "One Te lies on a 4-fold site of Si, with 4 Si at 2.62 Å."}, "primitive_cell_Å": ["0.0000 2.7221 -2.7221", "-2.7221 -2.7221 0.0000", "0.0000 2.7221 2.7221"], "supercell_matrix": [[-3, -6, -3], [-3, 0, 3], [-3, 0, -3]], "nearest_image_Å": 16.3}, "run_times": ["r²SCAN relaxation in VASP, with core levels and a triplet's single point, 3 runs (216 to 217 atoms): 792 to 1,129 s each on 16 vCPUs (AMD EPYC, Intel Xeon).", "r²SCAN relaxation of the perfect cell in VASP, with core levels and Bader charges (216 atoms): 466 s on 16 vCPUs (AMD EPYC).", "r²SCAN single point in VASP, and its Bader charges in critic2 (216 atoms): 447 s on 16 vCPUs (Intel Xeon).", "r²SCAN single points without a core hole and with each, in VASP, from a semilocal warm-up, 4 runs (216 to 217 atoms): 456 to 1,428 s each on 16 vCPUs (AMD EPYC, Intel Xeon).", "HSE06 single point without a core hole, in VASP, from a semilocal warm-up, 4 runs (216 to 217 atoms): 758 to 1,643 s each on 16 vCPUs (AMD EPYC, Intel Xeon).", "HSE06 single point with a core hole, in VASP, from a semilocal warm-up, 6 runs (216 to 217 atoms): 833 to 1,537 s each on 16 vCPUs (AMD EPYC, Intel Xeon).", "PBEsol single points without a core hole and with each, in VASP, from a semilocal warm-up, 4 runs (216 to 217 atoms): 297 to 473 s each on 16 vCPUs (AMD EPYC, Intel Xeon).", "PBEsol single point without a core hole, in VASP, from a semilocal warm-up (216 atoms): 156 s on 16 vCPUs (AMD EPYC)."]}